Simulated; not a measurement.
{"formula": "MgTi2O5", "space_group": "P2_1", "property": "relaxed structure and formation energy", "method": {"name": "r²SCAN", "program": "dft", "known_error": "On oxides and halides in our tests, it missed measured formation enthalpies by 0.07 eV per atom and volumes by 1% on average. Its competing phases and elements may have used any of our builds. Put on one zero, their energies agreed within 0.13 meV per atom in nine of ten, but about one magnetic run in fifty ended in another state."}, "notes": ["A learned potential took the relaxation's first steps, and DFT finished it. No distortion of lower symmetry was looked for, except any that an order of spins or orbitals brings, so the crystal may be unstable against one.", "The hull is built from a list of measured and predicted phases of these elements, in the same method. Most of those were relaxed by a learned potential and then loosely by DFT, which in a few left the potential's cell as it was.", "In our tests the cohesive energies of 22 transition metals missed by 0.4 eV per atom on average, and a compound carries its elements' errors in proportion.", "A label such as Mg1 counts that element's sites, in the structure's order.", "The formation energy is relative to hcp Mg, ω-Ti (lower in r²SCAN than its usual form) and O₂ molecules.", "The relaxed crystal is itself among the listed phases, one from the Materials Project.", "In a wide-gap oxide of Ti, V, Nb, Ta, Mo or W, the gap in r²SCAN is typically 0 to 15% below the measured edge of absorption, by our tests."], "structure": {"cell": {"a": 5.215, "b": 9.976, "c": 10.534, "beta": 96.55}, "sites": [["Mg", "2a", 0.0117, 0.0009, 0.3967], ["Mg", "2a", 0.2316, 0.817, 0.9525], ["Mg", "2a", 0.3398, 1, 0.7331], ["Ti", "2a", 0.1024, 0.3174, 0.3765], ["Ti", "2a", 0.1094, 0.6823, 0.3776], ["Ti", "2a", 0.2237, 0.1882, 0.9571], ["Ti", "2a", 0.3194, 0.4984, 0.9359], ["Ti", "2a", 0.4449, 0.3125, 0.711], ["Ti", "2a", 0.4452, 0.6927, 0.7101], ["O", "2a", 0.0289, 0.0034, 0.5911], ["O", "2a", 0.0713, 0.6267, 0.9827], ["O", "2a", 0.0979, 0.3662, 0.9835], ["O", "2a", 0.1387, 0.1807, 0.7741], ["O", "2a", 0.1482, 0.8183, 0.7633], ["O", "2a", 0.1795, 0.3147, 0.5664], ["O", "2a", 0.1919, 0.6857, 0.5622], ["O", "2a", 0.2603, 0.1397, 0.3515], ["O", "2a", 0.2624, 0.8644, 0.3486], ["O", "2a", 0.2878, 0.5032, 0.7497], ["O", "2a", 0.4044, 0.3659, 0.3159], ["O", "2a", 0.4051, 0.0079, 0.9306], ["O", "2a", 0.4137, 0.6377, 0.3186], ["O", "2a", 0.4787, 0.1816, 0.1059], ["O", "2a", 0.4902, 0.8202, 0.1088]], "relaxed_in": "r²SCAN", "before_relaxation": {"source": "a calculated one from the Materials Project", "space_group": "P2_1", "cell": {"a": 5.266, "b": 10.076, "c": 10.644, "beta": 96.53}, "sites": [["Mg", "2a", 0.0116, 0, 0.3979], ["Mg", "2a", 0.2326, 0.8181, 0.9524], ["Mg", "2a", 0.3405, 0.9993, 0.7336], ["Ti", "2a", 0.1022, 0.3165, 0.3761], ["Ti", "2a", 0.11, 0.6821, 0.3767], ["Ti", "2a", 0.2235, 0.1895, 0.9571], ["Ti", "2a", 0.3184, 0.4999, 0.9362], ["Ti", "2a", 0.444, 0.3122, 0.7113], ["Ti", "2a", 0.4456, 0.6911, 0.7092], ["O", "2a", 0.0296, 0.0029, 0.5917], ["O", "2a", 0.0726, 0.6279, 0.9841], ["O", "2a", 0.0966, 0.3678, 0.9833], ["O", "2a", 0.1383, 0.1807, 0.7742], ["O", "2a", 0.1486, 0.8168, 0.7629], ["O", "2a", 0.1783, 0.3148, 0.5671], ["O", "2a", 0.1927, 0.6847, 0.5615], ["O", "2a", 0.2643, 0.1383, 0.3547], ["O", "2a", 0.2666, 0.8648, 0.3491], ["O", "2a", 0.2854, 0.5039, 0.7506], ["O", "2a", 0.4004, 0.3651, 0.3141], ["O", "2a", 0.4065, 0.0082, 0.9301], ["O", "2a", 0.4114, 0.6373, 0.3167], ["O", "2a", 0.4762, 0.1817, 0.1064], ["O", "2a", 0.4921, 0.8209, 0.1087]]}}, "values": {"formation_energy_eV_per_atom": -3.274, "energy_above_hull_meV_per_atom": 0, "cohesive_energy_eV_per_atom": 6.43, "band_gap_eV": 3.4, "gap_is_direct": false, "least_direct_gap_eV": 3.47, "density_g_per_cm3": 3.66, "volume_Å3_per_atom": 11.34, "magnetic_order": "none", "dimensions_of_bonding": 3, "is_polar": true, "nearest_neighbours_Å": {"Ti–O": 1.79, "Mg–O": 1.98}, "neighbours": {"Mg1, Mg2 and Mg3": "6 O at 1.98 to 2.20 Å", "Ti1, Ti2, Ti3, Ti4, Ti5 and Ti6": "6 O at 1.79 to 2.23 Å", "O1": "2 Ti at 1.97 and 2.02 Å and 2 Mg at 2.04 and 2.08 Å", "O2": "2 Ti at 1.83 and 1.92 Å and 1 Mg at 2.11 Å", "O3, O8, O11 and O13": "2 Ti at 1.81 to 1.98 Å and 1 Mg at 1.98 to 2.00 Å", "O4 and O14": "3 Ti (2 at 1.93 to 1.94 and 1 at 2.18 to 2.23 Å) and 1 Mg at 2.15 to 2.17 Å", "O5": "2 Ti at 1.85 and 2.12 Å and 2 Mg at 1.99 and 2.11 Å", "O6 and O7": "3 Ti at 1.93 to 2.17 Å and 1 Mg at 2.16 to 2.20 Å", "O9": "2 Ti at 1.79 and 2.02 Å and 1 Mg at 1.99 Å", "O10 and O15": "3 Ti at 1.89 to 2.16 Å and 1 Mg at 2.01 to 2.07 Å", "O12": "2 Ti at 1.90 and 2.07 Å and 2 Mg at 2.07 and 2.13 Å"}, "shortest_distances_of_other_pairs_Å": {"Ti–Ti": 2.91, "Mg–Ti": 2.95, "Mg–Mg": 3.05}, "lowest_mixture_of_other_formulas": [{"formula": "MgTiO3", "space_group": "R-3", "share_of_atoms": 0.625, "formation_energy_eV_per_atom": -3.241, "structure_is_from": "the Materials Project"}, {"formula": "TiO2", "space_group": "I4_1/amd", "share_of_atoms": 0.375, "formation_energy_eV_per_atom": -3.326, "structure_is_from": "the Materials Project"}], "energy_above_that_mixture_meV_per_atom": -1}, "measured": ["Measured on MgTi2O5 (pseudobrookite, Cmcm): band gap 3.4 eV.", "Measured on MgTi2O5 (Cmcm): band gap 3.6 eV (298 K).", "Measured on MgTi2O5 (Cmcm): density 3.66 g/cm³ (theoretical full density).", "Measured on MgTi2O5 (Cmcm): density 3.58 g/cm³.", "Measured on MgTi2O5 (Cmcm): formation enthalpy -2509 kJ/mol (298 K, NIST-JANAF thermochemical tables).", "Measured on MgTi2O5 (Cmcm): formation enthalpy -2508 kJ/mol, or -3.249 eV/atom (powder, 298 K, quoted from thermochemical tables).", "Measured on MgTi2O5 (Cmcm): volume 11.37 Å³/atom (diffraction)."], "notes_on_the_results": {"notes": ["Through its 6 O, Mg1 shares edges with 6 Ti, and corners with 1 Mg (Mg–O–Mg 132°) and 3 Ti. Through its 6 O, Mg2 shares edges with 1 Mg and 5 Ti, and corners with 4 Ti. Through its 6 O, Mg3 shares edges with 1 Mg and 5 Ti, and corners with 1 Mg (Mg–O–Mg 132°) and 3 Ti. Through its 6 O, each Ti shares edges with 2 to 3 Mg and 3 to 4 Ti, and corners with 1 to 3 Mg and 1 to 3 Ti (Ti–O–Ti 126 to 158°).", "The TiO₂ in the mixture lies 14 meV per atom below its usual form, which is in space group P4_2/mnm (COD 9001681).", "Another structure of this formula, one from the Materials Project in space group Cmcm, lies 1 meV per atom below the crystal, which counts as a tie, and has nearly the same volume.", "No moments survive from a start with parallel spins.", "The band gap is indirect, from Γ to the zone-boundary point k = (0.5, 0, −0.5). The least direct gap lies at Γ. Here k is in the reciprocal axes of the conventional cell."]}, "run_times": {"relaxation_and_ground_state": ["The learned potential PET-MAD, first guess at the structure, which DFT may not use (48 atoms): 19 s on 4 vCPUs (AMD EPYC).", "r²SCAN single point, 2 runs (48 atoms): 28 s (20 k-points, spin-polarised) and 53 s (72 k-points) on 16 vCPUs (AMD EPYC).", "r²SCAN relaxation (48 atoms, 20 k-points, 5 steps): 23 s on 16 vCPUs (AMD EPYC).", "r²SCAN single point with band energies, 3 runs (48 atoms, 20 k-points): from 23 s (bands at 15 k-points) to 33 s (bands at 54 k-points) on 16 vCPUs (AMD EPYC), summing to 85 s.", "Together these used 52 vCPU-minutes."]}}